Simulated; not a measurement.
{"formula": "BaCuTeF", "space_group": "P4/nmm", "property": "relaxed structure and ground state", "method": {"name": "optB86b-vdW", "program": "VASP 6.6.1", "in_general": "The crystal is relaxed with density functional theory in VASP, a plane-wave PAW code, using optB86b-vdW, a nonlocal van der Waals functional, with spin. DFT starts from a learned potential's guess (PET-MAD or PET-OMat) where that lies near the starting structure, and from the starting structure too where the guess goes far. A few collinear magnetic orders are tried wherever a moment survives, and the relaxation keeps the starting symmetry unless such an order lowers it. All this is at 0 K, for perfectly ordered crystals, without zero-point energy, spin–orbit coupling or a Hubbard U. VASP gives the energies, forces and stresses, and our own optimiser moves the atoms and the cell, with the stress corrected for the finite cutoff.", "caveats": ["Spin–orbit coupling, which is left out, may narrow this gap. In our tests on 257 tellurides, pooled over methods from PBE and r²SCAN to hybrids and G₀W₀, it took 0.2 eV off the gap in the median, and up to 0.6."]}, "values": {"volume_Å3_per_atom": 22.58, "density_g_per_cm3": 6.39, "formation_energy_eV_per_atom": -2.016, "band_gap_eV": 0.93, "least_direct_gap_eV": 0.93, "magnetic_order": "none"}, "structure": {"origin_choice": 2, "cell": {"a": 4.418, "c": 9.255}, "sites": [["Ba", "2c", 0.25, 0.25, 0.3416], ["Cu", "2a", 0.75, 0.25, 0], ["Te", "2c", 0.25, 0.25, 0.8363], ["F", "2b", 0.75, 0.25, 0.5]], "relaxed_in": "optB86b-vdW", "starting_structure": "a calculated one from the Materials Project", "before_relaxation": {"space_group": "P4/nmm", "origin_choice": 2, "cell": {"a": 4.449, "c": 9.527}, "sites": [["Ba", "2c", 0.25, 0.25, 0.3412], ["Cu", "2a", 0.75, 0.25, 0], ["Te", "2c", 0.25, 0.25, 0.8409], ["F", "2b", 0.75, 0.25, 0.5]]}}, "notes_on_the_results": {"notes": ["Relaxed BaCuTeF: space group P4/nmm, 8 atoms in the primitive cell, 22.58 Å³ per atom, 6.39 g/cm³", "Neighbours: Ba has 4 F at 2.65 Å and 4 Te at 3.53 Å [BaF₄Te₄ square antiprism]. Cu has 4 Te at 2.68 Å and 4 Cu at 3.12 Å [CuTe₄ tetrahedron]. Te has 4 Cu at 2.68 Å and 4 Ba at 3.53 Å. F has 4 Ba at 2.65 Å. The shortest Ba–Cu distance is 3.86 Å.", "Formation energy: −2.016 eV per atom, from bcc Ba (space group Im-3m), fcc Cu (space group Fm-3m), trigonal Te (space group P3_121) and F₂ molecules.", "Magnetism: no moments survive from a start with parallel spins.", "Band gap (optB86b-vdW): 0.93 eV, direct, at Γ. Spin–orbit coupling, which is left out, may narrow this gap. In our tests on 257 tellurides, pooled over methods from PBE and r²SCAN to hybrids and G₀W₀, it took 0.2 eV off the gap in the median, and up to 0.6."]}, "run_times": {"this_calculation": ["VASP, optB86b-vdW single point, 3 runs (8 atoms): from 35 s (100 k-points) to 45 s (128 k-points) on 16 vCPUs, summing to 1.9 min.", "The learned potential PET-OMat, finite-difference Hessian to precondition DFT's relaxation (8 atoms): 10 s on 4 vCPUs (AMD EPYC).", "VASP, optB86b-vdW relaxation (8 atoms, 64 k-points, 3 steps): 94 s on 16 vCPUs (AMD EPYC).", "VASP, optB86b-vdW single point with band energies (8 atoms, 100 k-points, bands at 99 k-points): 1.7 min on 16 vCPUs (Intel Xeon).", "Together these used 84 vCPU-minutes."]}}